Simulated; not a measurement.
{"material": "monolayer arsenene on VN(100)", "family": "contacts to monolayer semiconductors", "design": {"channel": "arsenene", "contact": "VN", "face": null}, "system": "monolayer arsenene on VN(100)", "channel": "arsenene", "contact": "VN", "contact_structure": "rock salt", "contact_face": "(100)", "method": "One unstrained sheet on a slab of the contact, relaxed in r²SCAN+rVV10 by our DFT code, with 0.1 eV of Gaussian smearing, from a structure that the learned potential PET-MAD had chosen and relaxed. The free sheet's HSE06 band edges, with spin–orbit shifts from r²SCAN in VASP, are placed by the electrostatic potential at the sheet's innermost atoms. The values are the cells' weighted mean.", "check_against_measurements": {"summary": "Against published spectra of 18 monolayers on clean conductors (such as those of Bruix et al.), hole barriers were 0.20 eV off (root mean square, and 0.64 at worst), and the change from one channel to another 0.13 eV off, while three monolayer transistors' electron barriers (Xing et al. and Liu et al.) were 0.16 to 0.63 eV under the calculated ones. The change from one contact to another is much less sure: in those spectra it was 0.23 eV off, no better than predicting no change (0.20), and in devices, mostly of thicker flakes that were calculated as one sheet, it was 0.34 eV off against 0.42, a gain that rests on one laboratory's series, with only 5 of 14 large calculated changes measured at half their size or more. One more measured contact gave no result, as its relaxation didn't settle. A later comparison, with one spectrum each of MoSSe, WSSe, PtTe₂, phosphorene, arsenene and PbI₂ (such as that of Sakano et al.), was worse: their hole barriers were 0.38 eV off (0.73 for phosphorene), and a change of channel 0.41 eV, against 0.73 for predicting none. Beyond those, only the dichalcogenides of Mo and W, PtSe₂, InSe and GaSe were compared. The other properties, the metallic compounds and most of the other contacts weren't.", "properties": {"electron barrier": {"bar": "missed, with an error of 0.23 eV in a change of contact in spectra, against 0.20 for predicting no change, though it met the bar in devices and, over all the spectra, for a change of channel", "least_change_taken_as_resolved": "0.45 eV"}, "hole barrier": {"bar": "missed, with an error of 0.23 eV in a change of contact in spectra, against 0.20 for predicting no change, though it met the bar in devices and, over all the spectra, for a change of channel", "least_change_taken_as_resolved": "0.45 eV"}}, "failed": {"a barrier's change between two contacts, against spectra": "an error in a change of 0.23 eV, against a bar of 0.40 and 0.20 for predicting no change, though it beat that against devices"}}, "limits": "This is an ideal, clean and static contact to an undoped sheet, unlike a metal that is evaporated straight onto one. The free sheet's edges are moved rigidly, which leaves out the contact's screening of the gap and the mixing of their states. Barriers read from transistors can be far lower. Only pure Fe, Co and Ni have spin, and no charge density wave is looked for, though a contact's free top layer can relax into one. The sheet can shift one thin slab's work function by up to about 0.3 eV.", "caution": "Some of these results are doubtful; see the notes after them.", "definitions": "The electron barrier is the sheet's conduction edge less the Fermi level, and the hole barrier the Fermi level less its valence edge. The spacing is between the two facing planes of atoms. The work of separation parts the two without letting either relax.", "free_sheet": {"structure": "buckled honeycomb", "lattice_A": [3.559, 3.559], "ionisation_energy_eV": 5.683, "electron_affinity_eV": 3.578}, "values": {"electron_barrier_eV": 0.376, "hole_barrier_eV": 1.729, "work_function_of_slab_underside_eV": 3.768, "vacuum_level_change_on_adding_sheet_eV": 0.223, "rigid_work_of_separation_J_per_m2": 0.605, "spacing_between_outer_planes_A": 2.865}, "cells": [{"contact_thickness": "5 planes", "contact_strains": [0.0438, 0.0044], "area_A2": 131.66, "weight": 0.5, "values": {"electron_barrier_eV": 0.38, "hole_barrier_eV": 1.724, "work_function_of_slab_underside_eV": 3.762, "vacuum_level_change_on_adding_sheet_eV": 0.234, "rigid_work_of_separation_J_per_m2": 0.582, "spacing_between_outer_planes_A": 2.881}, "largest_force_eV_per_A": 0.02, "structure_from_learned_potential": {"cell_A": [[0.0, 12.33, 0.0], [-10.678, -6.165, 0.0], [0.0, 0.0, 26.734]], "symbols": ["As", "As", "As", "As", "As", "As", "As", "As", "As", "As", "As", "As", "As", "As", "As", "As", "As", "As", "As", "As", "As", "As", "As", "As", "V", "V", "V", "V", "V", "V", "V", "V", "V", "V", "V", "V", "V", "V", "V", "N", "N", "N", "N", "N", "N", "N", "N", "N", "N", "N", "N", "N", "N", "N", "V", "V", "V", "V", "V", "V", "V", "V", "V", "V", "V", "V", "V", "V", "V", "N", "N", "N", "N", "N", "N", "N", "N", "N", "N", "N", "N", "N", "N", "N", "V", "V", "V", "V", "V", "V", "V", "V", "V", "V", "V", "V", "V", "V", "V", "N", "N", "N", "N", "N", "N", "N", "N", "N", "N", "N", "N", "N", "N", "N", "V", "V", "V", "V", "V", "V", "V", "V", "V", "V", "V", "V", "V", "V", "V", "N", "N", "N", "N", "N", "N", "N", "N", "N", "N", "N", "N", "N", "N", "N", "V", "V", "V", "V", "V", "V", "V", "V", "V", "V", "V", "V", "V", "V", "V", "N", "N", "N", "N", "N", "N", "N", "N", "N", "N", "N", "N", "N", "N", "N"], "positions_A": [[-19.328, 3.718, 18.274], [-17.526, 4.639, 19.696], [-15.926, 3.68, 18.067], [-14.037, 4.684, 19.302], [-17.709, 6.617, 18.155], [-15.767, 7.779, 19.192], [-19.286, 9.774, 17.831], [-17.454, 10.811, 19.135], [-14.16, 6.614, 17.792], [-12.257, 7.669, 19.062], [-15.596, 9.849, 17.824], [-13.894, 10.803, 19.337], [-17.476, 12.829, 17.78], [-15.768, 13.826, 19.226], [-10.456, 6.677, 17.729], [-8.655, 7.574, 19.189], [-11.977, 9.917, 18.041], [-10.422, 10.802, 19.734], [-13.834, 12.853, 17.98], [-12.248, 14.015, 19.431], [-10.397, 12.868, 18.259], [-8.64, 14.06, 19.485], [-12.296, 15.984, 17.89], [-10.436, 17.013, 19.126], [0.11, 0.34, 15.133], [-0.432, 4.171, 15.076], [-2.152, 2.041, 15.018], [-3.933, 0.106, 15.114], [-6.258, -2.044, 15.051], [-8.307, -3.935, 15.03], [-0.191, 8.074, 15.042], [-2.352, 6.234, 15.065], [-4.571, 3.955, 15.125], [-6.405, 2.031, 15.027], [-8.139, -0.075, 15.062], [-1.882, 10.112, 15.112], [-4.134, 8.23, 15.026], [-6.61, 6.413, 15.125], [-8.508, 3.758, 15.135], [-6.528, 4.075, 15.251], [-6.297, 8.309, 15.25], [-8.571, 6.343, 15.252], [-10.585, 3.956, 15.238], [-2.157, 8.185, 15.28], [-4.384, 6.181, 15.203], [-6.22, -0.009, 15.21], [-8.33, -1.978, 15.24], [-10.727, -3.925, 15.258], [-1.963, 0.006, 15.226], [-4.137, -2.037, 15.199], [-8.494, 1.862, 15.254], [-10.896, -0.078, 15.237], [-2.334, 4.121, 15.198], [-4.268, 2.034, 15.248], [-8.543, 6.165, 13.196], [-8.543, -2.055, 13.196], [0.0, 2.055, 13.196], [-2.136, 0.0, 13.196], [-4.271, -2.055, 13.196], [-6.407, 8.22, 13.196], [-8.543, 2.055, 13.196], [0.0, 6.165, 13.196], [-2.136, 4.11, 13.196], [-4.271, 2.055, 13.196], [-6.407, 0.0, 13.196], [-10.678, 4.11, 13.196], [-2.136, 8.22, 13.196], [-4.271, 6.165, 13.196], [-6.407, 4.11, 13.196], [-4.271, 4.11, 13.181], [-4.271, 8.22, 13.181], [-6.407, 6.165, 13.181], [-8.543, 4.11, 13.181], [-10.678, 2.055, 13.181], [-2.136, 6.165, 13.181], [-4.271, 0.0, 13.181], [-6.407, -2.055, 13.181], [-8.543, -4.11, 13.181], [-10.678, 6.165, 13.181], [-2.136, 10.275, 13.181], [-6.407, 2.055, 13.181], [-8.543, 0.0, 13.181], [-10.678, -2.055, 13.181], [-2.136, 2.055, 13.181], [-6.407, 6.165, 11.213], [-6.407, -2.055, 11.213], [-8.543, -4.11, 11.213], [-10.678, 6.165, 11.213], [-2.136, 10.275, 11.213], [-4.271, 8.22, 11.213], [-6.407, 2.055, 11.213], [-8.543, 0.0, 11.213], [-10.678, -2.055, 11.213], [-2.136, 2.055, 11.213], [-4.271, 0.0, 11.213], [-8.543, 4.11, 11.213], [-10.678, 2.055, 11.213], [-2.136, 6.165, 11.213], [-4.271, 4.11, 11.213], [-2.136, 4.11, 11.12], [-2.136, 8.22, 11.12], [-4.271, 6.165, 11.12], [-6.407, 4.11, 11.12], [-8.543, 2.055, 11.12], [-10.678, 0.0, 11.12], [-2.136, 0.0, 11.12], [-4.271, -2.055, 11.12], [-6.407, 8.22, 11.12], [-8.543, 6.165, 11.12], [-10.678, 4.11, 11.12], [-4.271, 2.055, 11.12], [-6.407, 0.0, 11.12], [-8.543, -2.055, 11.12], [-10.678, -4.11, 11.12], [-4.271, 6.165, 9.018], [-4.271, -2.055, 9.018], [-6.407, 8.22, 9.018], [-8.543, 6.165, 9.018], [-10.678, 4.11, 9.018], [-2.136, 8.22, 9.018], [-4.271, 2.055, 9.018], [-6.407, 0.0, 9.018], [-8.543, -2.055, 9.018], [-10.678, -4.11, 9.018], [-2.136, 0.0, 9.018], [-6.407, 4.11, 9.018], [-8.543, 2.055, 9.018], [-10.678, 0.0, 9.018], [-2.136, 4.11, 9.018], [0.0, 4.11, 9.127], [-10.678, 2.055, 9.127], [-2.136, 6.165, 9.127], [-4.271, 4.11, 9.127], [-6.407, 2.055, 9.127], [-8.543, 0.0, 9.127], [-10.678, 6.165, 9.127], [-2.136, 10.275, 9.127], [-4.271, 8.22, 9.127], [-6.407, 6.165, 9.127], [-8.543, 4.11, 9.127], [-2.136, 2.055, 9.127], [-4.271, 0.0, 9.127], [-6.407, -2.055, 9.127], [-8.543, -4.11, 9.127], [-2.136, 6.165, 7.23], [-2.136, 10.275, 7.23], [-4.271, 8.22, 7.23], [-6.407, 6.165, 7.23], [-8.543, 4.11, 7.23], [0.0, 8.22, 7.23], [-2.136, 2.055, 7.23], [-4.271, 0.0, 7.23], [-6.407, -2.055, 7.23], [-8.543, -4.11, 7.23], [0.0, 0.0, 7.23], [-4.271, 4.11, 7.23], [-6.407, 2.055, 7.23], [-8.543, 0.0, 7.23], [0.0, 4.11, 7.23], [-8.543, -2.055, 7.0], [-8.543, 2.055, 7.0], [-10.678, 0.0, 7.0], [-2.136, 4.11, 7.0], [-4.271, 2.055, 7.0], [-6.407, 0.0, 7.0], [-8.543, 6.165, 7.0], [-10.678, 4.11, 7.0], [-2.136, 8.22, 7.0], [-4.271, 6.165, 7.0], [-6.407, 4.11, 7.0], [-10.678, -4.11, 7.0], [-2.136, 0.0, 7.0], [-4.271, -2.055, 7.0], [-6.407, 8.22, 7.0]]}, "structure_after_dft": {"cell_A": [[0.0, 12.33, 0.0], [-10.678, -6.165, 0.0], [0.0, 0.0, 26.734]], "symbols": ["As", "As", "As", "As", "As", "As", "As", "As", "As", "As", "As", "As", "As", "As", "As", "As", "As", "As", "As", "As", "As", "As", "As", "As", "V", "V", "V", "V", "V", "V", "V", "V", "V", "V", "V", "V", "V", "V", "V", "N", "N", "N", "N", "N", "N", "N", "N", "N", "N", "N", "N", "N", "N", "N", "V", "V", "V", "V", "V", "V", "V", "V", "V", "V", "V", "V", "V", "V", "V", "N", "N", "N", "N", "N", "N", "N", "N", "N", "N", "N", "N", "N", "N", "N", "V", "V", "V", "V", "V", "V", "V", "V", "V", "V", "V", "V", "V", "V", "V", "N", "N", "N", "N", "N", "N", "N", "N", "N", "N", "N", "N", "N", "N", "N", "V", "V", "V", "V", "V", "V", "V", "V", "V", "V", "V", "V", "V", "V", "V", "N", "N", "N", "N", "N", "N", "N", "N", "N", "N", "N", "N", "N", "N", "N", "V", "V", "V", "V", "V", "V", "V", "V", "V", "V", "V", "V", "V", "V", "V", "N", "N", "N", "N", "N", "N", "N", "N", "N", "N", "N", "N", "N", "N", "N"], "positions_A": [[-19.332, 3.75, 18.203], [-17.56, 4.678, 19.651], [-15.883, 3.722, 18.106], [-14.02, 4.708, 19.4], [-17.632, 6.715, 18.192], [-15.731, 7.826, 19.33], [-19.305, 9.798, 17.94], [-17.501, 10.853, 19.252], [-14.097, 6.674, 17.922], [-12.211, 7.715, 19.193], [-15.661, 9.869, 17.938], [-13.942, 10.845, 19.418], [-17.49, 12.872, 17.883], [-15.788, 13.901, 19.318], [-10.44, 6.702, 17.832], [-8.656, 7.673, 19.247], [-12.083, 9.921, 18.079], [-10.424, 10.848, 19.654], [-13.887, 12.901, 18.045], [-12.239, 14.023, 19.472], [-10.406, 12.929, 18.234], [-8.644, 14.061, 19.52], [-12.278, 16.006, 17.987], [-10.429, 17.046, 19.241], [0.13, 0.318, 15.111], [-0.444, 4.151, 15.049], [-2.207, 2.058, 15.015], [-3.908, 0.018, 15.076], [-6.169, -2.059, 15.04], [-8.308, -3.92, 15.014], [-0.187, 7.99, 15.038], [-2.378, 6.178, 15.038], [-4.614, 4.061, 15.086], [-6.381, 1.974, 15.021], [-8.14, -0.068, 15.032], [-1.879, 10.203, 15.075], [-4.116, 8.278, 15.034], [-6.588, 6.393, 15.093], [-8.54, 3.767, 15.112], [-6.575, 4.077, 15.244], [-6.272, 8.313, 15.277], [-8.574, 6.324, 15.234], [-10.569, 3.98, 15.215], [-2.137, 8.187, 15.3], [-4.415, 6.144, 15.227], [-6.201, -0.044, 15.24], [-8.312, -1.972, 15.21], [-10.697, -3.919, 15.25], [-1.914, -0.003, 15.25], [-4.089, -2.014, 15.247], [-8.527, 1.843, 15.26], [-10.884, -0.115, 15.224], [-2.374, 4.126, 15.228], [-4.286, 2.038, 15.239], [-8.543, 6.165, 13.209], [-8.543, -2.055, 13.209], [0.0, 2.055, 13.209], [-2.136, 0.0, 13.209], [-4.271, -2.055, 13.209], [-6.407, 8.22, 13.209], [-8.543, 2.055, 13.209], [0.0, 6.165, 13.209], [-2.136, 4.11, 13.209], [-4.271, 2.055, 13.209], [-6.407, 0.0, 13.209], [-10.678, 4.11, 13.209], [-2.136, 8.22, 13.209], [-4.271, 6.165, 13.209], [-6.407, 4.11, 13.209], [-4.271, 4.11, 13.148], [-4.271, 8.22, 13.148], [-6.407, 6.165, 13.148], [-8.543, 4.11, 13.148], [-10.678, 2.055, 13.148], [-2.136, 6.165, 13.148], [-4.271, 0.0, 13.148], [-6.407, -2.055, 13.148], [-8.543, -4.11, 13.148], [-10.678, 6.165, 13.148], [-2.136, 10.275, 13.148], [-6.407, 2.055, 13.148], [-8.543, 0.0, 13.148], [-10.678, -2.055, 13.148], [-2.136, 2.055, 13.148], [-6.407, 6.165, 11.128], [-6.407, -2.055, 11.128], [-8.543, -4.11, 11.128], [-10.678, 6.165, 11.128], [-2.136, 10.275, 11.128], [-4.271, 8.22, 11.128], [-6.407, 2.055, 11.128], [-8.543, 0.0, 11.128], [-10.678, -2.055, 11.128], [-2.136, 2.055, 11.128], [-4.271, 0.0, 11.128], [-8.543, 4.11, 11.128], [-10.678, 2.055, 11.128], [-2.136, 6.165, 11.128], [-4.271, 4.11, 11.128], [-2.136, 4.11, 11.156], [-2.136, 8.22, 11.156], [-4.271, 6.165, 11.156], [-6.407, 4.11, 11.156], [-8.543, 2.055, 11.156], [-10.678, 0.0, 11.156], [-2.136, 0.0, 11.156], [-4.271, -2.055, 11.156], [-6.407, 8.22, 11.156], [-8.543, 6.165, 11.156], [-10.678, 4.11, 11.156], [-4.271, 2.055, 11.156], [-6.407, 0.0, 11.156], [-8.543, -2.055, 11.156], [-10.678, -4.11, 11.156], [-4.271, 6.165, 9.128], [-4.271, -2.055, 9.128], [-6.407, 8.22, 9.128], [-8.543, 6.165, 9.128], [-10.678, 4.11, 9.128], [-2.136, 8.22, 9.128], [-4.271, 2.055, 9.128], [-6.407, 0.0, 9.128], [-8.543, -2.055, 9.128], [-10.678, -4.11, 9.128], [-2.136, 0.0, 9.128], [-6.407, 4.11, 9.128], [-8.543, 2.055, 9.128], [-10.678, 0.0, 9.128], [-2.136, 4.11, 9.128], [0.0, 4.11, 9.131], [-10.678, 2.055, 9.131], [-2.136, 6.165, 9.131], [-4.271, 4.11, 9.131], [-6.407, 2.055, 9.131], [-8.543, 0.0, 9.131], [-10.678, 6.165, 9.131], [-2.136, 10.275, 9.131], [-4.271, 8.22, 9.131], [-6.407, 6.165, 9.131], [-8.543, 4.11, 9.131], [-2.136, 2.055, 9.131], [-4.271, 0.0, 9.131], [-6.407, -2.055, 9.131], [-8.543, -4.11, 9.131], [-2.136, 6.165, 7.266], [-2.136, 10.275, 7.266], [-4.271, 8.22, 7.266], [-6.407, 6.165, 7.266], [-8.543, 4.11, 7.266], [0.0, 8.22, 7.266], [-2.136, 2.055, 7.266], [-4.271, 0.0, 7.266], [-6.407, -2.055, 7.266], [-8.543, -4.11, 7.266], [0.0, 0.0, 7.266], [-4.271, 4.11, 7.266], [-6.407, 2.055, 7.266], [-8.543, 0.0, 7.266], [0.0, 4.11, 7.266], [-8.543, -2.055, 7.027], [-8.543, 2.055, 7.027], [-10.678, 0.0, 7.027], [-2.136, 4.11, 7.027], [-4.271, 2.055, 7.027], [-6.407, 0.0, 7.027], [-8.543, 6.165, 7.027], [-10.678, 4.11, 7.027], [-2.136, 8.22, 7.027], [-4.271, 6.165, 7.027], [-6.407, 4.11, 7.027], [-10.678, -4.11, 7.027], [-2.136, 0.0, 7.027], [-4.271, -2.055, 7.027], [-6.407, 8.22, 7.027]]}}, {"contact_thickness": "6 planes", "contact_strains": [0.0438, 0.0044], "area_A2": 131.66, "weight": 0.5, "values": {"electron_barrier_eV": 0.371, "hole_barrier_eV": 1.733, "work_function_of_slab_underside_eV": 3.774, "vacuum_level_change_on_adding_sheet_eV": 0.212, "rigid_work_of_separation_J_per_m2": 0.627, "spacing_between_outer_planes_A": 2.85}, "largest_force_eV_per_A": 0.023, "structure_from_learned_potential": {"cell_A": [[0.0, 12.33, 0.0], [-10.678, -6.165, 0.0], [0.0, 0.0, 28.879]], "symbols": ["As", "As", "As", "As", "As", "As", "As", "As", "As", "As", "As", "As", "As", "As", "As", "As", "As", "As", "As", "As", "As", "As", "As", "As", "V", "V", "V", "V", "V", "V", "V", "V", "V", "V", "V", "V", "V", "V", "V", "N", "N", "N", "N", "N", "N", "N", "N", "N", "N", "N", "N", "N", "N", "N", "V", "V", "V", "V", "V", "V", "V", "V", "V", "V", "V", "V", "V", "V", "V", "N", "N", "N", "N", "N", "N", "N", "N", "N", "N", "N", "N", "N", "N", "N", "V", "V", "V", "V", "V", "V", "V", "V", "V", "V", "V", "V", "V", "V", "V", "N", "N", "N", "N", "N", "N", "N", "N", "N", "N", "N", "N", "N", "N", "N", "V", "V", "V", "V", "V", "V", "V", "V", "V", "V", "V", "V", "V", "V", "V", "N", "N", "N", "N", "N", "N", "N", "N", "N", "N", "N", "N", "N", "N", "N", "V", "V", "V", "V", "V", "V", "V", "V", "V", "V", "V", "V", "V", "V", "V", "N", "N", "N", "N", "N", "N", "N", "N", "N", "N", "N", "N", "N", "N", "N", "V", "V", "V", "V", "V", "V", "V", "V", "V", "V", "V", "V", "V", "V", "V", "N", "N", "N", "N", "N", "N", "N", "N", "N", "N", "N", "N", "N", "N", "N"], "positions_A": [[-8.589, 6.682, 20.382], [-6.802, 7.873, 21.592], [-5.168, 6.689, 20.204], [-3.234, 7.702, 21.393], [-6.768, 9.797, 19.988], [-5.002, 10.837, 21.377], [-8.6, 12.84, 19.832], [-6.804, 13.786, 21.233], [-3.115, 9.834, 20.137], [-1.474, 10.826, 21.687], [-4.923, 12.783, 19.896], [-3.246, 13.904, 21.244], [-7.005, 16.068, 20.265], [-5.107, 16.957, 21.584], [0.356, 9.884, 20.306], [2.039, 10.796, 21.879], [-1.304, 12.778, 20.14], [0.264, 14.038, 21.52], [-3.483, 16.029, 19.975], [-1.592, 16.959, 21.264], [0.216, 15.947, 19.909], [2.04, 17.002, 21.212], [-1.602, 18.976, 19.904], [0.281, 19.92, 21.26], [-0.457, -0.046, 17.168], [-0.022, 3.778, 17.216], [-2.169, 2.065, 17.115], [-4.562, 0.122, 17.221], [-6.503, -2.266, 17.215], [-8.27, -4.274, 17.129], [-0.277, 8.369, 17.115], [-1.922, 6.35, 17.214], [-3.949, 4.021, 17.212], [-6.35, 2.098, 17.112], [-8.492, 0.341, 17.217], [-2.413, 10.216, 17.171], [-4.331, 8.283, 17.123], [-6.27, 6.129, 17.14], [-8.119, 4.16, 17.145], [-6.178, 4.121, 17.33], [-6.322, 8.115, 17.4], [-8.336, 6.08, 17.334], [-10.965, 4.175, 17.32], [-2.269, 8.261, 17.381], [-4.157, 6.158, 17.269], [-6.528, 0.037, 17.351], [-8.561, -2.226, 17.295], [-10.751, -4.295, 17.361], [-2.372, -0.007, 17.311], [-4.442, -2.025, 17.349], [-8.46, 2.244, 17.37], [-10.599, 0.158, 17.316], [-1.984, 4.112, 17.363], [-4.256, 2.073, 17.365], [-8.543, 6.165, 15.354], [-8.543, -2.055, 15.354], [0.0, 2.055, 15.354], [-2.136, 0.0, 15.354], [-4.271, -2.055, 15.354], [-6.407, 8.22, 15.354], [-8.543, 2.055, 15.354], [0.0, 6.165, 15.354], [-2.136, 4.11, 15.354], [-4.271, 2.055, 15.354], [-6.407, 0.0, 15.354], [-10.678, 4.11, 15.354], [-2.136, 8.22, 15.354], [-4.271, 6.165, 15.354], [-6.407, 4.11, 15.354], [-4.271, 4.11, 15.237], [-4.271, 8.22, 15.237], [-6.407, 6.165, 15.237], [-8.543, 4.11, 15.237], [-10.678, 2.055, 15.237], [-2.136, 6.165, 15.237], [-4.271, 0.0, 15.237], [-6.407, -2.055, 15.237], [-8.543, -4.11, 15.237], [-10.678, 6.165, 15.237], [-2.136, 10.275, 15.237], [-6.407, 2.055, 15.237], [-8.543, 0.0, 15.237], [-10.678, -2.055, 15.237], [-2.136, 2.055, 15.237], [-6.407, 6.165, 13.105], [-6.407, -2.055, 13.105], [-8.543, -4.11, 13.105], [-10.678, 6.165, 13.105], [-2.136, 10.275, 13.105], [-4.271, 8.22, 13.105], [-6.407, 2.055, 13.105], [-8.543, 0.0, 13.105], [-10.678, -2.055, 13.105], [-2.136, 2.055, 13.105], [-4.271, 0.0, 13.105], [-8.543, 4.11, 13.105], [-10.678, 2.055, 13.105], [-2.136, 6.165, 13.105], [-4.271, 4.11, 13.105], [-2.136, 4.11, 13.248], [-2.136, 8.22, 13.248], [-4.271, 6.165, 13.248], [-6.407, 4.11, 13.248], [-8.543, 2.055, 13.248], [-10.678, 0.0, 13.248], [-2.136, 0.0, 13.248], [-4.271, -2.055, 13.248], [-6.407, 8.22, 13.248], [-8.543, 6.165, 13.248], [-10.678, 4.11, 13.248], [-4.271, 2.055, 13.248], [-6.407, 0.0, 13.248], [-8.543, -2.055, 13.248], [-10.678, -4.11, 13.248], [-4.271, 6.165, 11.278], [-4.271, -2.055, 11.278], [-6.407, 8.22, 11.278], [-8.543, 6.165, 11.278], [-10.678, 4.11, 11.278], [-2.136, 8.22, 11.278], [-4.271, 2.055, 11.278], [-6.407, 0.0, 11.278], [-8.543, -2.055, 11.278], [-10.678, -4.11, 11.278], [-2.136, 0.0, 11.278], [-6.407, 4.11, 11.278], [-8.543, 2.055, 11.278], [-10.678, 0.0, 11.278], [-2.136, 4.11, 11.278], [0.0, 4.11, 11.114], [-10.678, 2.055, 11.114], [-2.136, 6.165, 11.114], [-4.271, 4.11, 11.114], [-6.407, 2.055, 11.114], [-8.543, 0.0, 11.114], [-10.678, 6.165, 11.114], [-2.136, 10.275, 11.114], [-4.271, 8.22, 11.114], [-6.407, 6.165, 11.114], [-8.543, 4.11, 11.114], [-2.136, 2.055, 11.114], [-4.271, 0.0, 11.114], [-6.407, -2.055, 11.114], [-8.543, -4.11, 11.114], [-2.136, 6.165, 9.008], [-2.136, 10.275, 9.008], [-4.271, 8.22, 9.008], [-6.407, 6.165, 9.008], [-8.543, 4.11, 9.008], [0.0, 8.22, 9.008], [-2.136, 2.055, 9.008], [-4.271, 0.0, 9.008], [-6.407, -2.055, 9.008], [-8.543, -4.11, 9.008], [0.0, 0.0, 9.008], [-4.271, 4.11, 9.008], [-6.407, 2.055, 9.008], [-8.543, 0.0, 9.008], [0.0, 4.11, 9.008], [-8.543, -2.055, 9.125], [-8.543, 2.055, 9.125], [-10.678, 0.0, 9.125], [-2.136, 4.11, 9.125], [-4.271, 2.055, 9.125], [-6.407, 0.0, 9.125], [-8.543, 6.165, 9.125], [-10.678, 4.11, 9.125], [-2.136, 8.22, 9.125], [-4.271, 6.165, 9.125], [-6.407, 4.11, 9.125], [-10.678, -4.11, 9.125], [-2.136, 0.0, 9.125], [-4.271, -2.055, 9.125], [-6.407, 8.22, 9.125], [-10.678, 0.0, 7.228], [-10.678, 4.11, 7.228], [-2.136, 8.22, 7.228], [-4.271, 6.165, 7.228], [-6.407, 4.11, 7.228], [-8.543, 2.055, 7.228], [-10.678, -4.11, 7.228], [-2.136, 0.0, 7.228], [-4.271, -2.055, 7.228], [-6.407, 8.22, 7.228], [-8.543, 6.165, 7.228], [-2.136, 4.11, 7.228], [-4.271, 2.055, 7.228], [-6.407, 0.0, 7.228], [-8.543, -2.055, 7.228], [-6.407, -2.055, 7.0], [-6.407, 2.055, 7.0], [-8.543, 0.0, 7.0], [-10.678, -2.055, 7.0], [-2.136, 2.055, 7.0], [-4.271, 0.0, 7.0], [-6.407, 6.165, 7.0], [-8.543, 4.11, 7.0], [-10.678, 2.055, 7.0], [-2.136, 6.165, 7.0], [-4.271, 4.11, 7.0], [-8.543, -4.11, 7.0], [-10.678, 6.165, 7.0], [-2.136, 10.275, 7.0], [-4.271, 8.22, 7.0]]}, "structure_after_dft": {"cell_A": [[0.0, 12.33, 0.0], [-10.678, -6.165, 0.0], [0.0, 0.0, 28.879]], "symbols": ["As", "As", "As", "As", "As", "As", "As", "As", "As", "As", "As", "As", "As", "As", "As", "As", "As", "As", "As", "As", "As", "As", "As", "As", "V", "V", "V", "V", "V", "V", "V", "V", "V", "V", "V", "V", "V", "V", "V", "N", "N", "N", "N", "N", "N", "N", "N", "N", "N", "N", "N", "N", "N", "N", "V", "V", "V", "V", "V", "V", "V", "V", "V", "V", "V", "V", "V", "V", "V", "N", "N", "N", "N", "N", "N", "N", "N", "N", "N", "N", "N", "N", "N", "N", "V", "V", "V", "V", "V", "V", "V", "V", "V", "V", "V", "V", "V", "V", "V", "N", "N", "N", "N", "N", "N", "N", "N", "N", "N", "N", "N", "N", "N", "N", "V", "V", "V", "V", "V", "V", "V", "V", "V", "V", "V", "V", "V", "V", "V", "N", "N", "N", "N", "N", "N", "N", "N", "N", "N", "N", "N", "N", "N", "N", "V", "V", "V", "V", "V", "V", "V", "V", "V", "V", "V", "V", "V", "V", "V", "N", "N", "N", "N", "N", "N", "N", "N", "N", "N", "N", "N", "N", "N", "N", "V", "V", "V", "V", "V", "V", "V", "V", "V", "V", "V", "V", "V", "V", "V", "N", "N", "N", "N", "N", "N", "N", "N", "N", "N", "N", "N", "N", "N", "N"], "positions_A": [[-8.629, 6.738, 20.287], [-6.826, 7.849, 21.551], [-5.169, 6.707, 20.154], [-3.259, 7.741, 21.382], [-6.795, 9.802, 20.025], [-5.03, 10.848, 21.396], [-8.635, 12.846, 19.887], [-6.839, 13.83, 21.25], [-3.172, 9.854, 20.104], [-1.494, 10.819, 21.634], [-4.983, 12.81, 19.927], [-3.316, 13.937, 21.311], [-6.952, 16.057, 20.174], [-5.106, 16.977, 21.535], [0.295, 9.876, 20.216], [2.032, 10.816, 21.71], [-1.4, 12.84, 20.164], [0.249, 14.025, 21.532], [-3.421, 16.029, 19.998], [-1.568, 16.985, 21.315], [0.225, 15.946, 19.975], [2.035, 17.014, 21.276], [-1.584, 19.007, 19.946], [0.268, 19.983, 21.301], [-0.427, -0.061, 17.117], [0.083, 3.776, 17.188], [-2.139, 2.002, 17.096], [-4.625, 0.081, 17.17], [-6.571, -2.255, 17.167], [-8.344, -4.336, 17.109], [-0.242, 8.391, 17.093], [-1.907, 6.338, 17.166], [-3.882, 4.074, 17.164], [-6.358, 2.123, 17.092], [-8.574, 0.328, 17.187], [-2.433, 10.248, 17.132], [-4.33, 8.183, 17.11], [-6.153, 6.156, 17.114], [-8.116, 4.153, 17.113], [-6.17, 4.144, 17.301], [-6.352, 8.119, 17.378], [-8.349, 6.051, 17.281], [-10.923, 4.187, 17.266], [-2.258, 8.28, 17.358], [-4.102, 6.112, 17.304], [-6.592, 0.031, 17.307], [-8.584, -2.203, 17.283], [-10.666, -4.323, 17.32], [-2.374, -0.038, 17.3], [-4.47, -2.029, 17.302], [-8.512, 2.26, 17.327], [-10.585, 0.142, 17.29], [-1.911, 4.096, 17.309], [-4.246, 2.08, 17.304], [-8.543, 6.165, 15.297], [-8.543, -2.055, 15.297], [0.0, 2.055, 15.297], [-2.136, 0.0, 15.297], [-4.271, -2.055, 15.297], [-6.407, 8.22, 15.297], [-8.543, 2.055, 15.297], [0.0, 6.165, 15.297], [-2.136, 4.11, 15.297], [-4.271, 2.055, 15.297], [-6.407, 0.0, 15.297], [-10.678, 4.11, 15.297], [-2.136, 8.22, 15.297], [-4.271, 6.165, 15.297], [-6.407, 4.11, 15.297], [-4.271, 4.11, 15.21], [-4.271, 8.22, 15.21], [-6.407, 6.165, 15.21], [-8.543, 4.11, 15.21], [-10.678, 2.055, 15.21], [-2.136, 6.165, 15.21], [-4.271, 0.0, 15.21], [-6.407, -2.055, 15.21], [-8.543, -4.11, 15.21], [-10.678, 6.165, 15.21], [-2.136, 10.275, 15.21], [-6.407, 2.055, 15.21], [-8.543, 0.0, 15.21], [-10.678, -2.055, 15.21], [-2.136, 2.055, 15.21], [-6.407, 6.165, 13.118], [-6.407, -2.055, 13.118], [-8.543, -4.11, 13.118], [-10.678, 6.165, 13.118], [-2.136, 10.275, 13.118], [-4.271, 8.22, 13.118], [-6.407, 2.055, 13.118], [-8.543, 0.0, 13.118], [-10.678, -2.055, 13.118], [-2.136, 2.055, 13.118], [-4.271, 0.0, 13.118], [-8.543, 4.11, 13.118], [-10.678, 2.055, 13.118], [-2.136, 6.165, 13.118], [-4.271, 4.11, 13.118], [-2.136, 4.11, 13.206], [-2.136, 8.22, 13.206], [-4.271, 6.165, 13.206], [-6.407, 4.11, 13.206], [-8.543, 2.055, 13.206], [-10.678, 0.0, 13.206], [-2.136, 0.0, 13.206], [-4.271, -2.055, 13.206], [-6.407, 8.22, 13.206], [-8.543, 6.165, 13.206], [-10.678, 4.11, 13.206], [-4.271, 2.055, 13.206], [-6.407, 0.0, 13.206], [-8.543, -2.055, 13.206], [-10.678, -4.11, 13.206], [-4.271, 6.165, 11.221], [-4.271, -2.055, 11.221], [-6.407, 8.22, 11.221], [-8.543, 6.165, 11.221], [-10.678, 4.11, 11.221], [-2.136, 8.22, 11.221], [-4.271, 2.055, 11.221], [-6.407, 0.0, 11.221], [-8.543, -2.055, 11.221], [-10.678, -4.11, 11.221], [-2.136, 0.0, 11.221], [-6.407, 4.11, 11.221], [-8.543, 2.055, 11.221], [-10.678, 0.0, 11.221], [-2.136, 4.11, 11.221], [0.0, 4.11, 11.121], [-10.678, 2.055, 11.121], [-2.136, 6.165, 11.121], [-4.271, 4.11, 11.121], [-6.407, 2.055, 11.121], [-8.543, 0.0, 11.121], [-10.678, 6.165, 11.121], [-2.136, 10.275, 11.121], [-4.271, 8.22, 11.121], [-6.407, 6.165, 11.121], [-8.543, 4.11, 11.121], [-2.136, 2.055, 11.121], [-4.271, 0.0, 11.121], [-6.407, -2.055, 11.121], [-8.543, -4.11, 11.121], [-2.136, 6.165, 9.053], [-2.136, 10.275, 9.053], [-4.271, 8.22, 9.053], [-6.407, 6.165, 9.053], [-8.543, 4.11, 9.053], [0.0, 8.22, 9.053], [-2.136, 2.055, 9.053], [-4.271, 0.0, 9.053], [-6.407, -2.055, 9.053], [-8.543, -4.11, 9.053], [0.0, 0.0, 9.053], [-4.271, 4.11, 9.053], [-6.407, 2.055, 9.053], [-8.543, 0.0, 9.053], [0.0, 4.11, 9.053], [-8.543, -2.055, 9.118], [-8.543, 2.055, 9.118], [-10.678, 0.0, 9.118], [-2.136, 4.11, 9.118], [-4.271, 2.055, 9.118], [-6.407, 0.0, 9.118], [-8.543, 6.165, 9.118], [-10.678, 4.11, 9.118], [-2.136, 8.22, 9.118], [-4.271, 6.165, 9.118], [-6.407, 4.11, 9.118], [-10.678, -4.11, 9.118], [-2.136, 0.0, 9.118], [-4.271, -2.055, 9.118], [-6.407, 8.22, 9.118], [-10.678, 0.0, 7.219], [-10.678, 4.11, 7.219], [-2.136, 8.22, 7.219], [-4.271, 6.165, 7.219], [-6.407, 4.11, 7.219], [-8.543, 2.055, 7.219], [-10.678, -4.11, 7.219], [-2.136, 0.0, 7.219], [-4.271, -2.055, 7.219], [-6.407, 8.22, 7.219], [-8.543, 6.165, 7.219], [-2.136, 4.11, 7.219], [-4.271, 2.055, 7.219], [-6.407, 0.0, 7.219], [-8.543, -2.055, 7.219], [-6.407, -2.055, 6.982], [-6.407, 2.055, 6.982], [-8.543, 0.0, 6.982], [-10.678, -2.055, 6.982], [-2.136, 2.055, 6.982], [-4.271, 0.0, 6.982], [-6.407, 6.165, 6.982], [-8.543, 4.11, 6.982], [-10.678, 2.055, 6.982], [-2.136, 6.165, 6.982], [-4.271, 4.11, 6.982], [-8.543, -4.11, 6.982], [-10.678, 6.165, 6.982], [-2.136, 10.275, 6.982], [-4.271, 8.22, 6.982]]}}], "notes_on_the_results": {"notes": ["in the first cell, the contact's top atoms have rearranged, by up to 0.47 Å over the learned potential's relaxation and DFT's, while the slab's underside was held flat, so the barriers and the step in the vacuum level include any change that this makes in the contact", "in the second cell, the contact's top atoms have rearranged, by up to 0.43 Å over the learned potential's relaxation and DFT's, while the slab's underside was held flat, so the barriers and the step in the vacuum level include any change that this makes in the contact", "some of the sheet's atoms lie about a bond's length from the contact's, so mixed states may lie in its gap"]}, "run_times": ["starting structure from the learned potential PET-MAD, 2 runs (174 to 204 atoms): 165 to 204 s each on 16 vCPUs (AMD EPYC, Intel Xeon).", "r²SCAN+rVV10 relaxation in our DFT code, 2 runs (174 to 204 atoms): 1,296 to 1,669 s each on 60 vCPUs (AMD EPYC).", "r²SCAN+rVV10 single point in our DFT code, 2 runs (174 to 204 atoms): 235 to 360 s each on 60 vCPUs (AMD EPYC).", "r²SCAN+rVV10 single points on the whole and its two parts in our DFT code, 2 runs (174 to 204 atoms): 340 to 592 s each on 60 vCPUs (Intel Xeon)."]}